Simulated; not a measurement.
{"material": "amorphous SiO₂/largely crystalline HfO₂ with an oxide layer of 75% Mo and 25% Tc", "family": "dipole layers between amorphous silica and largely crystalline hafnia", "design": {"dopant": "Tc", "codopant": "Mo", "share": 75}, "added_cations_1e14_per_cm2": {"Mo": 5.44, "Tc": 1.81}, "method": "Learned potentials made this structure. NEP89 quenched the two films, and PET-MAD relaxed them, and then, with every mass set to 25 u, melted the middle of the stack at 5000 K, held it at 3200 K for 4.5 ps, cooled it to 1400 K in 9 ps and then to 100 K, and relaxed it. r²SCAN at 500 eV (PAW, Γ point, dipole correction) then relaxed it for up to 12 steps, towards 0.12 eV/Å. Atoms tagged 0 stayed where the potentials put them, and those tagged 2 moved as one body. The undoped stacks' and crystalline oxides' values were calculated beforehand in the DFT code, with the same PAW files. A threshold shift is the vacuum step of a blank, which is the same stack with a layer of HfO₂, less this stack's. In trials with Tc alone, no chain of bonds joined the silica to the hafnia in 8 of 11 cells. The shift of such a cell is that of two separate faces with the oxide between them, and not of a bonded gate stack.", "check_against_measurements": "This method missed its check: for six elements, differences between mean shifts were 0.32 V off, where 0.25 was allowed and predicting no change gives 0.44. That supports a large change's direction, and not its size. The other quantities are unchecked. No measured shift was compared for Mo. No measured shift was compared for Tc.", "limits": "There is no silicon channel, gate metal or fixed charge, and the layer was put at the interface by hand. The potentials have no explicit long-range electrostatics. PET-MAD's energies favour large dipoles more than r²SCAN's do, so it probably exaggerates differences between layers. The slab's free faces can set its gap. The melt's height is fixed by an assumed volume for each oxide, which the added thickness mostly repeats.", "note": "This is one small glass. Its step scatters from glass to glass by 0.6 to 1.2 V, depending on the layer, so only the mean of many is a prediction. A state's shares are as the DFT code divides it among the atoms, and another division would give other shares.", "zero_of_the_shifts": "The blank only adds HfO₂ to HfO₂, which should shift nothing, yet its vacuum step lies 0.26 ± 0.05 V from that of the stack with no layer, for an unknown cause. So the zero of these shifts is unsure by about that much, and those from the blank were mostly more negative than the measured ones.", "r2SCAN": {"vacuum_step_hafnia_less_silica_eV": -2.111, "slab_gap_eV": 0.468, "highest_filled_state_shares": {"O": 0.95, "Si": 0.04, "Hf": 0.0, "Mo": 0.01, "Tc": 0.01}, "lowest_empty_state_shares": {"O": 0.47, "Si": 0.01, "Hf": 0.01, "Mo": 0.01, "Tc": 0.5}, "threshold_shift_V": 0.431, "largest_force_left_eV_per_angstrom": 0.193, "dopants": {"Mo": {"effective_coordination_number": 3.92, "oxygen_bond_angstrom": 1.788, "share_of_its_oxygens_on_Si": 0.13, "share_of_its_oxygens_on_Hf": 0.43}, "Tc": {"effective_coordination_number": 3.92, "oxygen_bond_angstrom": 1.735, "share_of_its_oxygens_on_Si": 0.22, "share_of_its_oxygens_on_Hf": 0.22}}, "Si_O_Si_bridges": 45, "oxygens_on_one_Si": 6, "O_O_bonds": 0}, "structure_from_the_learned_potentials": {"cell_angstrom": [10.5, 10.5, 32.0], "elements": "O O Si O O Si O Si Si O O O Si O O O O O O O O O O Si O O O O O Si Si O Si Si O O O O Si O O O O Si Si O Si Si Si O O Si Si O Si O O O Si O O O Si O Si O O Si O O O Si O O Hf O O O Hf O Hf O O O O O O Hf O O Hf O O O O O Hf O Hf O Hf O Hf O Hf Hf O Hf Hf Hf O Hf O O Hf O O Hf O Hf O Hf O O O O O O O O Hf Hf O Hf O O O O Hf O Hf O O O O Mo O O O Mo O Mo O O O O O Tc Mo O O O O O Mo O Mo O O O O O O Tc O O O", "tags": "101110010000011110111100011001100101111000100010100000101101001000011010121221211211122112111121122211222212222121212122112212211112111222211212111111111111111111111111111111111", "positions_angstrom": [[4.485, 8.799, 12.296], [4.267, 9.809, 9.08], [2.287, 1.304, 12.087], [9.648, 2.025, 16.248], [0.736, 1.837, 11.96], [1.011, 0.326, 7.033], [6.202, 9.382, 7.159], [7.659, 0.178, 12.196], [4.406, 6.244, 7.501], [1.91, 1.123, 5.931], [3.037, 5.492, 7.892], [6.726, 3.792, 5.472], [10.164, 8.204, 6.92], [1.136, 6.449, 10.18], [10.057, 3.035, 13.932], [2.372, 10.324, 12.83], [8.815, 3.281, 11.709], [7.624, 4.59, 7.89], [2.366, 8.988, 10.633], [6.594, 9.904, 13.09], [3.144, 2.444, 12.879], [2.802, 1.039, 10.55], [8.337, 10.475, 8.15], [10.288, 6.881, 9.461], [7.386, 8.302, 9.198], [1.776, 3.91, 9.584], [8.412, 9.668, 11.184], [5.408, 3.419, 7.753], [9.9, 5.67, 8.455], [2.884, 8.882, 12.184], [5.932, 8.396, 12.927], [10.489, 1.35, 7.738], [3.357, 1.663, 6.458], [1.622, 5.021, 10.736], [8.288, 2.269, 6.818], [0.57, 4.467, 11.83], [3.054, 5.339, 11.359], [2.353, 2.73, 15.299], [7.938, 8.169, 10.716], [9.252, 4.658, 5.968], [2.946, 2.609, 7.739], [0.332, 9.541, 6.307], [2.358, 7.476, 12.815], [2.288, 4.052, 8.067], [7.985, 3.82, 6.5], [8.599, 2.178, 9.454], [7.721, 2.688, 10.692], [4.647, 9.438, 7.539], [2.788, 10.189, 9.627], [0.233, 6.815, 6.285], [1.908, 10.267, 8.257], [6.268, 4.406, 8.743], [8.918, 1.454, 8.056], [4.84, 5.424, 6.136], [3.223, 3.521, 14.162], [10.433, 8.205, 8.534], [1.408, 8.032, 15.31], [6.609, 3.768, 10.187], [7.622, 9.087, 7.813], [9.179, 7.138, 10.612], [4.16, 0.255, 6.686], [5.475, 5.844, 8.71], [10.316, 3.136, 12.304], [4.175, 7.852, 7.292], [10.364, 5.351, 6.923], [8.543, 8.26, 6.76], [1.026, 4.237, 7.066], [3.136, 6.024, 12.831], [4.698, 6.124, 13.108], [4.233, 2.712, 5.542], [6.988, 1.429, 11.4], [5.255, 3.833, 6.157], [0.772, 4.455, 19.413], [6.682, 0.826, 26.468], [6.771, 2.493, 22.429], [6.685, 4.326, 26.478], [1.431, 0.824, 26.469], [5.504, 0.899, 22.808], [2.726, 9.567, 26.1], [7.389, 9.435, 18.01], [6.748, 6.172, 22.291], [9.452, 2.574, 24.709], [2.873, 0.883, 22.626], [0.405, 6.11, 21.245], [10.205, 7.385, 19.219], [9.123, 7.826, 26.521], [6.73, 6.073, 24.516], [4.369, 7.914, 20.947], [9.484, 8.556, 16.401], [6.727, 9.576, 24.511], [1.922, 6.1, 22.466], [0.321, 0.781, 22.87], [5.034, 9.848, 16.512], [5.558, 7.893, 22.832], [6.731, 2.583, 24.514], [3.064, 9.636, 20.835], [9.861, 4.383, 21.02], [1.479, 6.07, 24.516], [2.729, 2.57, 26.102], [6.683, 7.827, 26.47], [6.99, 9.531, 22.356], [5.983, 4.31, 22.831], [7.978, 9.573, 26.095], [4.199, 9.569, 24.709], [0.065, 0.824, 24.995], [7.979, 2.572, 26.099], [6.04, 7.706, 14.369], [7.979, 6.073, 26.101], [2.727, 6.068, 26.104], [0.064, 7.823, 24.995], [3.872, 7.82, 26.526], [4.239, 0.731, 21.085], [3.877, 4.318, 26.528], [8.146, 3.148, 21.079], [5.313, 7.82, 24.998], [0.355, 7.934, 22.904], [4.201, 6.071, 24.716], [9.628, 0.629, 21.162], [1.43, 7.82, 26.471], [0.068, 4.324, 24.999], [2.894, 2.348, 20.558], [1.752, 9.563, 22.408], [9.123, 0.821, 26.52], [9.45, 9.574, 24.703], [2.443, 4.932, 13.832], [3.871, 0.815, 26.522], [1.481, 2.58, 24.515], [9.7, 8.252, 13.66], [2.705, 4.312, 22.407], [5.592, 9.635, 20.895], [1.262, 1.391, 16.114], [5.318, 4.323, 25.003], [2.976, 7.792, 22.543], [1.696, 2.566, 22.414], [7.401, 2.805, 14.755], [4.203, 2.573, 24.715], [1.477, 9.571, 24.512], [9.126, 4.321, 26.522], [5.312, 0.821, 24.996], [8.06, 7.809, 22.669], [9.567, 7.765, 21.278], [1.434, 4.323, 26.477], [8.404, 9.463, 20.85], [9.451, 6.073, 24.712], [3.969, 0.562, 18.848], [5.567, 5.805, 14.849], [4.437, 8.378, 18.734], [0.1, 4.105, 22.853], [4.896, 6.213, 16.354], [1.43, 7.121, 18.848], [1.158, 1.871, 18.094], [1.941, 3.102, 19.137], [6.491, 1.599, 17.789], [4.699, 3.975, 14.62], [1.974, 8.786, 18.296], [0.376, 9.548, 20.927], [7.708, 3.951, 18.597], [10.454, 8.828, 15.052], [7.344, 2.462, 19.287], [8.429, 5.842, 21.164], [6.815, 7.661, 11.747], [8.084, 0.86, 22.485], [7.782, 0.286, 15.549], [2.539, 10.466, 16.524], [6.701, 10.49, 16.92], [7.177, 5.281, 15.019], [3.628, 9.684, 17.852], [5.885, 2.145, 20.5], [3.175, 3.752, 18.215], [1.605, 6.152, 17.493], [8.743, 1.38, 19.31], [0.25, 0.143, 14.883], [8.78, 0.851, 13.198], [8.774, 1.904, 14.718], [5.566, 6.369, 20.766], [2.669, 6.736, 20.191], [0.309, 2.404, 20.854]]}, "structure_after_r2SCAN": {"cell_angstrom": [10.5, 10.5, 32.0], "elements": "O O Si O O Si O Si Si O O O Si O O O O O O O O O O Si O O O O O Si Si O Si Si O O O O Si O O O O Si Si O Si Si Si O O Si Si O Si O O O Si O O O Si O Si O O Si O O O Si O O Hf O O O Hf O Hf O O O O O O Hf O O Hf O O O O O Hf O Hf O Hf O Hf O Hf Hf O Hf Hf Hf O Hf O O Hf O O Hf O Hf O Hf O O O O O O O O Hf Hf O Hf O O O O Hf O Hf O O O O Mo O O O Mo O Mo O O O O O Tc Mo O O O O O Mo O Mo O O O O O O Tc O O O", "tags": "101110010000011110111100011001100101111000100010100000101101001000011010121221211211122112111121122211222212222121212122112212211112111222211212111111111111111111111111111111111", "positions_angstrom": [[4.5, 8.887, 12.429], [4.267, 9.809, 9.08], [2.236, 1.287, 12.078], [9.915, 2.303, 16.375], [0.68, 1.819, 11.929], [1.011, 0.326, 7.033], [6.202, 9.382, 7.159], [7.724, 0.18, 12.315], [4.406, 6.244, 7.501], [1.91, 1.123, 5.931], [3.037, 5.492, 7.892], [6.726, 3.792, 5.472], [10.164, 8.204, 6.92], [1.146, 6.463, 10.175], [10.134, 3.058, 13.916], [2.306, 10.32, 12.838], [8.837, 3.306, 11.706], [7.624, 4.59, 7.89], [2.427, 8.975, 10.652], [6.671, 9.888, 13.209], [3.057, 2.434, 12.89], [2.774, 1.028, 10.554], [8.337, 10.475, 8.15], [10.288, 6.881, 9.461], [7.386, 8.302, 9.198], [1.794, 3.919, 9.594], [8.447, 9.683, 11.261], [5.408, 3.419, 7.753], [9.9, 5.67, 8.455], [2.903, 8.898, 12.216], [5.963, 8.402, 12.972], [10.489, 1.35, 7.738], [3.357, 1.663, 6.458], [1.652, 5.045, 10.728], [8.288, 2.269, 6.818], [0.617, 4.487, 11.843], [3.077, 5.356, 11.369], [2.515, 2.822, 15.387], [7.95, 8.207, 10.718], [9.252, 4.658, 5.968], [2.946, 2.609, 7.739], [0.332, 9.541, 6.307], [2.375, 7.486, 12.831], [2.288, 4.052, 8.067], [7.985, 3.82, 6.5], [8.599, 2.178, 9.454], [7.734, 2.683, 10.704], [4.647, 9.438, 7.539], [2.789, 10.18, 9.625], [0.233, 6.815, 6.285], [1.908, 10.267, 8.257], [6.268, 4.406, 8.743], [8.918, 1.454, 8.056], [4.84, 5.424, 6.136], [3.295, 3.53, 14.121], [10.433, 8.205, 8.534], [1.727, 8.291, 15.427], [6.607, 3.744, 10.187], [7.622, 9.087, 7.813], [9.185, 7.164, 10.617], [4.16, 0.255, 6.686], [5.475, 5.844, 8.71], [10.336, 3.165, 12.262], [4.175, 7.852, 7.292], [10.364, 5.351, 6.923], [8.543, 8.26, 6.76], [1.026, 4.237, 7.066], [3.164, 6.047, 12.837], [4.719, 6.201, 13.096], [4.233, 2.712, 5.542], [7.076, 1.435, 11.506], [5.255, 3.833, 6.157], [0.688, 4.731, 19.589], [6.917, 1.438, 26.875], [6.999, 3.101, 22.821], [6.92, 4.938, 26.885], [1.666, 1.436, 26.876], [5.73, 1.512, 23.199], [2.962, 10.179, 26.507], [7.744, 9.678, 18.436], [6.976, 6.776, 22.72], [9.688, 3.186, 25.116], [3.119, 1.517, 23.007], [0.698, 6.739, 21.253], [10.249, 8.216, 19.602], [9.359, 8.438, 26.928], [6.966, 6.685, 24.923], [4.6, 8.504, 21.415], [9.694, 8.479, 16.395], [6.962, 10.188, 24.918], [2.074, 6.724, 22.791], [0.578, 1.38, 23.31], [5.376, 10.212, 17.004], [5.771, 8.505, 23.255], [6.966, 3.194, 24.921], [3.31, 10.226, 21.287], [10.065, 4.95, 21.346], [1.714, 6.682, 24.923], [2.964, 3.182, 26.509], [6.918, 8.439, 26.877], [7.19, 10.164, 22.776], [6.214, 4.912, 23.237], [8.214, 10.185, 26.502], [4.434, 10.181, 25.116], [0.3, 1.436, 25.402], [8.215, 3.184, 26.506], [6.18, 7.618, 14.364], [8.214, 6.685, 26.508], [2.963, 6.68, 26.511], [0.299, 8.435, 25.402], [4.108, 8.432, 26.934], [4.465, 1.336, 21.446], [4.112, 4.93, 26.935], [8.387, 3.746, 21.481], [5.548, 8.432, 25.406], [0.576, 8.392, 23.266], [4.437, 6.682, 25.123], [9.87, 1.226, 21.638], [1.666, 8.432, 26.878], [0.303, 4.935, 25.406], [3.07, 2.918, 20.869], [2.011, 10.164, 22.844], [9.359, 1.432, 26.927], [9.686, 10.186, 25.11], [2.512, 4.949, 13.858], [4.107, 1.427, 26.929], [1.717, 3.192, 24.922], [10.09, 8.488, 13.674], [2.944, 4.955, 22.776], [5.821, 10.238, 21.29], [1.533, 1.566, 16.412], [5.553, 4.934, 25.41], [3.182, 8.387, 23.038], [1.976, 3.204, 22.819], [7.636, 2.782, 14.968], [4.439, 3.185, 25.122], [1.712, 10.183, 24.92], [9.362, 4.933, 26.929], [5.548, 1.432, 25.404], [8.255, 8.433, 23.095], [9.725, 8.374, 21.69], [1.67, 4.935, 26.884], [8.626, 10.089, 21.303], [9.687, 6.685, 25.119], [4.197, 1.067, 19.225], [5.811, 5.685, 14.671], [4.676, 8.838, 19.15], [0.382, 4.897, 23.183], [5.423, 5.839, 16.311], [1.481, 7.78, 19.492], [1.422, 2.171, 18.362], [2.007, 3.507, 19.428], [6.881, 1.893, 18.218], [4.828, 3.914, 14.402], [2.174, 9.418, 18.888], [0.613, 10.134, 21.396], [7.909, 4.4, 18.93], [10.715, 8.969, 15.157], [7.608, 2.917, 19.647], [8.703, 6.446, 21.652], [6.795, 7.722, 11.728], [8.314, 1.48, 22.935], [8.108, 0.406, 15.942], [2.875, 10.702, 16.792], [7.048, 10.75, 17.361], [7.408, 5.094, 14.49], [3.835, 10.127, 18.314], [6.156, 2.69, 20.872], [3.147, 4.29, 18.498], [1.665, 6.788, 18.166], [9.089, 1.956, 19.773], [0.39, 0.33, 15.224], [8.808, 0.829, 13.419], [9.048, 1.935, 14.888], [5.839, 7.0, 21.181], [2.917, 7.395, 20.712], [0.554, 2.987, 21.339]]}, "run_times": ["melt and quench of 2 cells with the learned potential PET-MAD, 64 runs (177 atoms): 2,484 to 8,202 s each on 4 vCPUs (AMD EPYC, Intel Xeon).", "r²SCAN relaxation, 128 runs (177 atoms): 149 to 1,150 s each on 16 vCPUs (AMD EPYC, Intel Xeon).", "HSE06 single point, 4 runs (177 atoms): 838 to 1,922 s each on 16 vCPUs (AMD EPYC, Intel Xeon)."]}